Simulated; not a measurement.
{"formula": "Ni5P2", "space_group": "P6_3cm", "property": "surface energy and work function", "of": {"face": "(1 0 -1 1)", "terminations": ["Ni, with NiP at 0.10 Å, Ni at 0.18 Å and P at 0.49 Å beneath it as cut", "Ni, with NiP at 0.17 Å and Ni2P at 0.55 Å beneath it as cut"]}, "method": {"name": "r²SCAN on a slab", "program": "dft", "known_error": "In our r²SCAN tests, work functions were 0.2 eV too low on average and up to 0.7 (37 faces of 16 crystals), and five elements' mean surface energies within 21% of measurement; compounds' are untested."}, "notes": ["The slab has no spin, so any moment that Ni would take up at the face is left out.", "The surface stress is rough: in our test on one face of a metal, it went from 0.8 to 1.9 N/m with the mesh and the thickness.", "The cut breaks 37.9 Ni–Ni (2.43 to 2.77 Å) and 29.8 Ni–P (2.16 to 2.72 Å) bonds per nm², for the two new faces together.", "The slab's two sides differ, so its energy and stress are their means, and any pair of numbers is in the order of the terminations.", "The slab is bare and stoichiometric. A learned potential (PET-OMat) chose its cut and starting positions, from which r²SCAN relaxed it, with its middle held. A reconstruction may have been missed, and no other thickness was tried."], "caution": "Some of these results are doubtful; see the notes after them.", "structure": {"cell": {"a": 6.515, "c": 12.131}, "sites": [["Ni", "2a", 0, 0, 0], ["Ni", "4b", "1/3", "2/3", 0.1385], ["Ni", "6c", 0.2332, 0, 0.1727], ["Ni", "6c", 0.3085, 0, 0.3804], ["Ni", "6c", 0.3826, 0, 0.7702], ["Ni", "6c", 0.383, 0, 0.9892], ["P", "2a", 0, 0, 0.3093], ["P", "4b", "1/3", "2/3", 0.3398], ["P", "6c", 0.3252, 0, 0.5734]], "relaxed_in": "r²SCAN", "starting_structure": "a calculated one from the Materials Project", "slab": {"atoms": 84, "thickness_A": 10.2, "surface_cell": {"a": 6.51, "b": 13.77, "gamma": 76.3}}}, "values": {"mean_surface_energy_J_per_m2": 1.73, "work_function_eV": [4.73, 4.89], "mean_tensile_surface_stress_averaged_over_directions_N_per_m": 1.7, "outer_atoms_move_out_from_slab_middle_A": [{"Ni": -0.07}, {"Ni": -0.52}]}, "ground_state": {"method": "r²SCAN", "program": "dft", "energy_above_hull_meV_per_atom": 17, "magnetic_order": "none"}, "notes_on_the_results": {"notes": ["Relaxed in a learned potential, the crystal itself gains a little by distorting, which may have lowered this surface energy by up to 0.07 J/m².", "Another cut of this face gives 1.68 J/m², as the mean of its two sides."]}, "run_times": {"this_property": ["The learned potential PET-OMat, first guess at the structure, which DFT may not use (42 atoms): 13 s on 4 vCPUs (AMD EPYC).", "The learned potential PET-OMat, screening and relaxations of candidate slabs, 5 runs: from 2.7 min (at most 112 atoms, 1 face) to 7.5 min (at most 112 atoms, 3 faces) on 16 vCPUs, summing to 21 min.", "r²SCAN relaxation in a fixed cell, 5 runs (cell with vacuum): from 19 s (42 atoms, 36 k-points, 5 steps) to 9.0 min (84 atoms, 18 k-points, 6 steps) on 16 vCPUs, summing to 16 min.", "r²SCAN single point, 8 runs: from 20 s (42 atoms, 81 k-points, cell with vacuum) to 8.8 min (84 atoms, 36 k-points, cell with vacuum) on 16 vCPUs, summing to 35 min.", "Together these used 19 vCPU-hours.", "These runs were for 5 cuts of its faces together."]}}